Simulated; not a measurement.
{"formula": "ZrV2Al4", "space_group": "I4/mmm", "property": "electric field gradients and quadrupole couplings", "method": {"name": "r²SCAN", "program": "dft", "known_error": "In our tests on 74 crystals, none a known magnet or with a U, 83 quadrupole couplings lay typically 10% from the measured ones, but small ones can be far off, and in four salts with nearly degenerate d orbitals Fe's Mössbauer splittings were mostly 1.6 to 3 times too large."}, "notes": ["The gradients are for atoms at rest. Vzz is the tensor's principal value of largest size. A coupling is the size of eQVzz/h, for the isotope's tabulated quadrupole moment Q (Stone, IAEA, INDC(NDS)-0833, 2021).", "The gradients are those of the magnetic state, whose order, uneven filling of the orbitals or slight distortion can give a site a gradient or an asymmetry that the structure's symmetry forbids. Where it makes a site's atoms differ, the largest is given. An NQR line leaves out the hyperfine field of that order, which would split it."], "caution": "Some of these results are doubtful; see the notes after them.", "structure": {"cell": {"a": 6.582, "c": 5.178}, "sites": [["Zr", "2a", 0, 0, 0], ["V", "4d", 0, 0.5, 0.25], ["Al", "8h", 0.3028, 0.3028, 0]], "relaxed_in": "r²SCAN", "starting_structure": "a calculated one, made by putting other elements into a structure from the Materials Project or the Crystallography Open Database and relaxing it with the learned potential PET-OMat"}, "values": {"sites": {"Zr": {"Vzz_1e21_V_per_m2": 3.3, "asymmetry": 0.0, "isotope": "91Zr", "quadrupole_coupling_size_MHz": 14.0, "highest_NQR_line_MHz": 4.21}, "V": {"Vzz_1e21_V_per_m2": -5.58, "asymmetry": 0.0, "isotope": "51V", "quadrupole_coupling_size_MHz": 7.02, "highest_NQR_line_MHz": 1.5}, "Al": {"Vzz_1e21_V_per_m2": -2.02, "asymmetry": 0.09, "Vzz_axis": "at right angles to c", "isotope": "27Al", "quadrupole_coupling_size_MHz": 7.18, "highest_NQR_line_MHz": 2.15}}}, "ground_state": {"method": "r²SCAN", "program": "dft", "energy_above_hull_meV_per_atom": 0, "magnetic_order": "antiferromagnetic"}, "notes_on_the_results": {"notes": ["Among the atoms of Al, Vzz lies along 2 different directions.", "By Löwdin's projections, Al's p orbital along the axis of Vzz holds 0.89 electrons, and the two across it 0.78 each on average. These counts move charge from anions to cations, so they compare only between sites with like neighbours, and to about 0.03 electron. In our tests an imbalance of under 0.2 electron followed the gradient poorly.", "At Zr and V, a coarser mesh of k-points may change the gradient by up to a quarter, or by 0.04 × 10²¹ V/m² where it is small.", "The remaining notes are on the crystal's structure and ground state.", "Only some starts reach its moments, and DFT often gives such a metal moments that the real one lacks, so this one's may not be real."]}, "run_times": {"this_property": ["r²SCAN single point with electric field gradients, 2 runs (14 atoms, spin-polarised): 11 s (384 k-points) and 19 s (800 k-points) on 16 vCPUs (AMD EPYC).", "r²SCAN single point (14 atoms, 384 k-points, spin-polarised): 12 s on 16 vCPUs (AMD EPYC).", "Together these used 11 vCPU-minutes."]}}